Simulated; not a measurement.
{"formula": "Ra2PuAmO6", "space_group": "Fm-3m", "property": "effective masses", "method": {"name": "r²SCAN without spin–orbit coupling or phonons, as the bare bands' conductivity masses, averaged over each edge's carriers at 300 K", "program": "The DFT code and BoltzTraP2 26.3.1", "known_error": "We have no test on magnets or on bands as narrow as its electrons', whose masses depend strongly on the functional, and whose real carriers often hop as small polarons."}, "notes": ["The distance to the next band is the least at one k-point, among the states within 0.1 eV of the edge.", "The masses are averaged over magnetic domains.", "The moments are held in their order, which a real crystal may have lost at 300 K. Another order, even of nearly the same energy, can halve or double a heavy mass.", "In reality an actinide's 5f bands are much changed by spin–orbit coupling and by correlation, which are left out, so the figures for any edge that is made of them are only a rough guide.", "The remaining notes are on the crystal's structure and ground state.", "Nearly all the compounds of Am and Ra from which the hull is built are copies of like elements' compounds, so a missing competing phase is likelier than usual.", "A partly filled 5f shell has several states in r²SCAN, and a calculation can end in one that is up to 0.1 eV per atom above the lowest, with another gap and another ranking of the magnetic orders. In our tests against measurement, r²SCAN bound trivalent americium too weakly, by about 0.8 eV for each Am atom, and tetravalent by 0.4. So it can make americium divalent where it really isn't.", "The ground state's moments on plutonium and americium are the spins alone, without the orbital moments that spin–orbit coupling brings. The real moments on plutonium and americium, and their order, may be quite different, or they may vanish.", "With spin–orbit coupling a gap in r²SCAN is usually too narrow, so it needn't be nearer the real one than the gap without.", "r²SCAN can choose the wrong magnetic order, or give one to a crystal that really has none."], "caution": "Some of these results are doubtful; see the notes after them.", "values": {"electron_mass_mₑ": 6.1, "electron_density_of_states_mass_mₑ": 5.1, "effective_density_of_conduction_states_at_300_K_per_cm3": 2.9e+20, "distance_to_the_next_conduction_band_of_its_spin_eV": 0.16, "hole_mass_mₑ": 1.6, "hole_density_of_states_mass_mₑ": 8.3, "effective_density_of_valence_states_at_300_K_per_cm3": 6e+20, "distance_to_the_next_valence_band_of_its_spin_eV": 0.0}, "structure": {"cell": {"a": 8.874}, "sites": [["Ra", "8c", 0.25, 0.25, 0.25], ["Pu", "4a", 0, 0, 0], ["Am", "4b", 0.5, 0.5, 0.5], ["O", "24e", 0.2443, 0, 0]], "relaxed_in": "r²SCAN", "starting_structure": "a guess, made by putting other elements into another crystal's structure, with its cell estimated from like compounds, by learned potentials and a fit to DFT's volumes"}, "ground_state": {"method": "r²SCAN", "program": "dft", "energy_above_hull_meV_per_atom": 26, "magnetic_order": "antiferromagnetic"}, "notes_on_the_results": {"notes": ["Spin–orbit coupling, which is left out, takes much of r²SCAN's gap, so the real masses may be far from these, and even several times lighter.", "The gap of these bands, 0.16 eV, is well under HSE06's, 1.28, so their edges may be other states than the real ones, or have other shapes.", "The magnetic cell is twice as large as the crystal's primitive cell. That folds the bands, so the next band can be the same one, brought from another wavevector.", "The remaining notes are on the crystal's structure and ground state.", "In its magnetic order, a distortion shifts atoms by up to 0.06 Å, which is averaged out in the structure that is given.", "r²SCAN puts the filled 5f levels of plutonium and americium too high and the empty ones too low, so the real gap may be much wider than r²SCAN's, as it was by 1.5 to 2 eV in our tests of three dioxides."]}, "run_times": {"this_property": ["r²SCAN single point with band energies, 7 runs (20 atoms, 108 k-points, spin-polarised): from 53 s (bands at 24 k-points) to 4.0 min (bands at 251 k-points) on 16 vCPUs (Intel Xeon), summing to 16 min.", "BoltzTraP2, band interpolation and Boltzmann transport (20 atoms, 10 bands, 634 irreducible k-points): 12 s on 4 vCPUs (AMD EPYC).", "Together these used 4.3 vCPU-hours."]}}